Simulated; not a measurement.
{"formula": "CsPbCl3", "space_group": "Pm-3m", "property": "an insulator's gap by self-consistent GW, with excitons in the screening", "method": {"name": "QSGW with the vertex, starting from the crystal as relaxed in r²SCAN+rVV10", "program": "VASP 6.6.1; our DFT code", "as_run": ["QSGW with the vertex, by VASP on top of our DFT code's G₀W₀, on the structure that r²SCAN+rVV10 relaxed in our DFT code, without spin–orbit coupling or phonons. Starting from HSE06, the levels and orbitals are iterated in both G and the screening, first plainly and then with the attraction between electrons and holes in the screening."], "by_quantity": ["band gap, least direct gap: QSGW with the vertex"], "in_general": "Quasiparticle self-consistent GW, with a vertex that adds the attraction between electrons and holes to its screening, and so removes most of plain QSGW's excess. A like method missed measured gaps by 0.3 eV on average over 101 crystals (Großmann and colleagues, 2025). Spin–orbit coupling and phonons, which both narrow gaps, are left out. Our DFT code calculates the first step and VASP the further cycles. Our own scripts extrapolate the first step in plane waves and k-points, add the cycles' change, corrected for their coarse mesh, and interpolate onto denser bands.", "caveats": ["The vertex's step is from 8 k-points, with 22 filled bands and 56 empty ones. The numerical error is about ±0.22 eV, its largest part from the vertex's bands and cycles."]}, "notes": ["QSGW with the vertex, by VASP on top of our DFT code's G₀W₀, on the structure that r²SCAN+rVV10 relaxed in our DFT code, without spin–orbit coupling or phonons. Starting from HSE06, the levels and orbitals are iterated in both G and the screening, first plainly and then with the attraction between electrons and holes in the screening.", "The attraction between electrons and holes makes the electrons screen more strongly, and that is what narrows the gap.", "Spin–orbit coupling on Pb can narrow the gap by tenths of an eV or more where its p or d states form a band edge, above all a degenerate one."], "values": {"band_gap_by_QSGW_with_the_vertex_in_eV": 4.06, "least_direct_gap_by_QSGW_with_the_vertex_in_eV": 4.06}, "structure": {"cell": {"a": 5.627}, "sites": [["Cs", "1a", 0, 0, 0], ["Pb", "1b", 0.5, 0.5, 0.5], ["Cl", "3c", 0, 0.5, 0.5]], "relaxed_in": "r²SCAN+rVV10", "starting_structure": "a calculated one from the Materials Project"}, "notes_on_the_results": {"notes": ["Band gap by QSGW with the vertex: 4.06 eV, direct, at R.", "Between the two edge states HSE06 gives a gap of 2.65 eV, one step of GW from it gives 3.94, QSGW gives 4.58 and QSGW with the vertex gives 4.06."], "on_the_method": {"uncertainty_of_the_calculation": {"band gap": "0.22 eV"}}}, "run_times": {"this_calculation": ["Our DFT code, G₀W₀@HSE06 quasiparticle energies with their ground state, 3 runs (5 atoms, 427 bands, 100 eV screening cutoff): from 93 s (16 k-points) to 22 min (32 k-points) on 4 vCPUs, summing to 30 min.", "Our DFT code, G₀W₀@r²SCAN quasiparticle energies with their ground state, 4 runs (5 atoms, 2 k-points): from 17 s (427 bands, 100 eV screening cutoff) to 5.8 min (1,722 bands, 260 eV screening cutoff) on 4 vCPUs (Intel Xeon), summing to 7.8 min.", "Our DFT code, r²SCAN+rVV10 single point with band energies, 2 runs (5 atoms, 54 k-points): 3 s (bands at 8 k-points) and 3 s (bands at 1 k-point) on 4 vCPUs (AMD EPYC)."]}}